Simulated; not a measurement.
{"material": "BaZr₀.₅Hf₀.₅O₃/SrHfO₃ on SrHfO₃(001)", "family": "junctions of perovskite oxides", "design": {"substrate": "SrHfO3", "face": "001", "first": "BaZr0.5Hf0.5O3", "second": "SrHfO3"}, "junction": "BaZr₀.₅Hf₀.₅O₃/SrHfO₃ on SrHfO₃(001)", "structure": "perovskite", "substrate": "SrHfO₃", "face": "(001)", "method": {"program": "dft", "version": "0.2.0 for most permittivities and relaxations of superlattices", "settings": "PAW at 520 eV. Each layer is relaxed in r²SCAN as a strained bulk crystal. Its band edges are those of a dielectric-dependent hybrid, which is PBE0 with its share of exact exchange set once to the inverse of the layer's electronic permittivity in r²SCAN. r²SCAN adds the shifts from a finer k-mesh and from spin–orbit coupling. The potentials at the atoms of an r²SCAN superlattice line up the two layers, whose middles are held while the interfaces relax, and the barriers are the mean of its two interfaces'."}, "check_against_measurements": {"summary": "The barrier for holes was compared with five measured junctions (Schafranek et al., 2011; Treske et al., 2015; Baniecki et al., 2017; Kim et al., 2019; Hoffmann et al., 2026), which are too few for a verdict. Two of the five are photoemission values that their authors think 0.3 and 0.4 eV too small, and two more junctions were left out since laboratories disagree. Its mean error was 0.58 eV in a value, more than the measured values' mean size of 0.34 eV, and 0.43 eV in a change between two junctions, which beats predicting no change (0.73 eV) only through one of the five. Two barriers calculated as 1.1 eV were measured as 0.16 and 0.30 eV, and one calculated as −0.54 eV as 0.15 eV. HSE06, which hadn't been chosen beforehand, did better on the same five, with 0.37 eV in a value and 0.16 eV in a change. The barrier for electrons did worse than predicting no change, with a mean error of 1.2 eV on six junctions, whose values were derived from valence offsets and gaps, or from tunnelling fits that their authors call underestimates (Kim et al., 2017 and 2019; Cho et al., 2021). Alloys and the gaps are unchecked.", "properties": {"barrier for holes": {"bar": "missed, with too few cases, an error in a change of 0.43 eV, against a bar of 0.35 and 0.73 for predicting no change, and an error in a value of 0.58 eV, against a bar of 0.17", "least_change_taken_as_resolved": "0.75 eV"}}, "failed": {"barrier for electrons": "an error in a change of 0.83 eV, against a bar of 0.13 and 0.27 for predicting no change"}}, "warnings": "An alloy is one small ordered cell, the interfaces are undoped, and the atoms don't vibrate. Whether a layer could be grown, or would relax its strain, separate or take another structure, is untested. Each bulk layer keeps a centre of inversion, so a ferroelectric is calculated unpolarised. The superlattice's free planes can polarise. In five junctions with a titanate, barring their moves in the plane changed the r²SCAN line-up by up to 0.05 eV. Relaxed in the DFT code's r²SCAN, eleven alloys' lattice constants lay from 0.1% below to 0.8% above the interpolated ones, so an alloy's strains can be out by that much. Two B cations in equal amounts are in rock-salt order, whose gap may be far from a random alloy's. The layers share an AO plane at one interface and a BO₂ plane at the other, and the barriers are the mean of the two. Those planes leave no charge even where the cations' valences differ, so any electron gas is left out.", "definitions": "The barrier for electrons is the second layer's conduction edge less the first's, and that for holes is the first's valence edge less the second's. Of the four methods, the last is the result, and the only one that the check against measurements speaks of. The substrate only sets the lattice in the plane. Strain is positive under tension, against a lattice that in an alloy is interpolated linearly between calculated ones.", "barriers_from_the_first_layer_into_the_second_eV": {"r²SCAN": {"electrons": 0.717, "holes": 0.022}, "HSE06": {"electrons": 0.786, "holes": 0.041}, "dielectric-dependent hybrid": {"electrons": 0.854, "holes": 0.149}, "that hybrid with spin–orbit coupling": {"electrons": 0.846, "holes": 0.101}}, "calculated_alignment": "straddling (type I)", "layers": [{"material": "BaZr₀.₅Hf₀.₅O₃", "is_an_ordered_model_of_an_alloy": true, "strains_along_the_cell_vectors_in_the_plane_percent": [-2.48, -2.48], "principal_strains_in_the_plane_percent": [-2.48, -2.48], "strain_along_the_growth_percent": 1.61, "mean_bonds_A": {"Zr–O": 2.089, "Hf–O": 2.073}, "mean_B_O_B_angles_degrees": {"in the plane": 167.0, "across the plane": 180.0}, "electronic_permittivity_r2scan": 4.44, "share_of_exact_exchange": 0.225, "orbitals_of_the_edges_r2scan": {"valence": {"O 2p": 0.988}, "conduction": {"O 2p": 0.011, "Zr 4d": 0.571, "Hf 5d": 0.417}}, "gap_eV": {"r²SCAN": 4.022, "HSE06": 5.014, "dielectric-dependent hybrid": 5.538, "that hybrid with spin–orbit coupling": 5.489}, "structure_before_relaxing_A": {"symbols": ["O", "O", "O", "O", "O", "O", "O", "O", "O", "O", "O", "O", "Zr", "Hf", "Hf", "Zr", "Ba", "Ba", "Ba", "Ba"], "cell": [[5.78, 0.0, 0.0], [0.0, 5.78, 0.0], [0.0, 0.0, 8.509262]], "positions": [[1.3005, 1.5895, -0.212733], [4.1905, 1.3005, 0.212733], [1.5895, 4.4795, -0.212733], [4.4795, 4.1905, 0.212733], [0.288998, 0.0, 2.127316], [2.601002, 2.89, 2.127316], [1.5895, 1.3005, 4.467364], [4.4795, 1.5895, 4.041898], [1.3005, 4.1905, 4.467364], [4.1905, 4.4795, 4.041898], [-0.288998, 0.0, 6.381947], [3.178998, 2.89, 6.381947], [0.0, 0.0, 0.0], [2.89, 2.89, 0.0], [0.0, 0.0, 4.254631], [2.89, 2.89, 4.254631], [2.89, 0.0, 2.127316], [0.0, 2.89, 2.127316], [2.89, 0.0, 6.381947], [0.0, 2.89, 6.381947]]}, "structure_after_relaxing_A": {"symbols": ["O", "O", "O", "O", "O", "O", "O", "O", "O", "O", "O", "O", "Zr", "Hf", "Hf", "Zr", "Ba", "Ba", "Ba", "Ba"], "cell": [[5.78, 0.0, 0.0], [0.0, 5.78, 0.0], [3.6e-05, -0.000162, 8.517036]], "positions": [[1.285248, 1.613344, 8.516777], [4.166477, 1.285197, 0.000262], [1.613559, 4.494641, 8.516774], [4.494788, 4.166494, 0.000259], [0.000266, -2.7e-05, 2.140101], [2.889752, 2.889946, 2.118417], [1.604807, 1.276413, 4.258777], [4.503541, 1.604722, 4.258256], [1.276495, 4.175116, 4.258781], [4.17523, 4.503425, 4.258259], [5.77977, -0.000135, 6.376935], [2.890284, 2.889892, 6.398619], [0.0, 0.0, 0.0], [2.89, 2.89, -0.0], [1.8e-05, -8.1e-05, 4.258518], [2.890018, 2.889919, 4.258518], [2.889981, -5.1e-05, 2.129277], [3.7e-05, 2.88997, 2.129242], [2.890055, -0.000111, 6.38776], [-1e-06, 2.889868, 6.387795]]}}, {"material": "SrHfO₃", "is_an_ordered_model_of_an_alloy": false, "strains_along_the_cell_vectors_in_the_plane_percent": [0.0, 0.0], "principal_strains_in_the_plane_percent": [0.0, 0.0], "strain_along_the_growth_percent": -0.1, "mean_bonds_A": {"Hf–O": 2.082}, "mean_B_O_B_angles_degrees": {"in the plane": 158.0, "across the plane": 157.3}, "electronic_permittivity_r2scan": 4.08, "share_of_exact_exchange": 0.245, "orbitals_of_the_edges_r2scan": {"valence": {"O 2p": 0.979, "Hf 5p": 0.009, "Hf 4f": 0.009}, "conduction": {"O 2p": 0.023, "Hf 5d": 0.977}}, "gap_eV": {"r²SCAN": 4.762, "HSE06": 5.842, "dielectric-dependent hybrid": 6.542, "that hybrid with spin–orbit coupling": 6.437}, "structure_before_relaxing_A": {"symbols": ["O", "O", "O", "O", "O", "O", "O", "O", "O", "O", "O", "O", "Hf", "Hf", "Hf", "Hf", "Sr", "Sr", "Sr", "Sr"], "cell": [[5.78, 0.0, 0.0], [0.0, 5.78, 0.0], [0.0, 0.0, 8.174]], "positions": [[1.3005, 1.5895, -0.204354], [4.1905, 1.3005, 0.204354], [1.5895, 4.4795, -0.204354], [4.4795, 4.1905, 0.204354], [0.288995, 0.0, 2.0435], [2.601005, 2.89, 2.0435], [1.3005, 1.5895, 4.291354], [4.1905, 1.3005, 3.882646], [1.5895, 4.4795, 4.291354], [4.4795, 4.1905, 3.882646], [-0.288995, 0.0, 6.1305], [3.178995, 2.89, 6.1305], [0.0, 0.0, 0.0], [2.89, 2.89, 0.0], [0.0, 0.0, 4.087], [2.89, 2.89, 4.087], [2.89, 0.0, 2.0435], [0.0, 2.89, 2.0435], [2.89, 0.0, 6.1305], [0.0, 2.89, 6.1305]]}, "structure_after_relaxing_A": {"symbols": ["O", "O", "O", "O", "O", "O", "O", "O", "O", "O", "O", "O", "Hf", "Hf", "Hf", "Hf", "Sr", "Sr", "Sr", "Sr"], "cell": [[5.78, 0.0, 0.0], [0.0, 5.78, 0.0], [0.0, 0.0, 8.165971]], "positions": [[1.258834, 1.631939, 7.868337], [4.148834, 1.258061, 0.297634], [1.631166, 4.521939, 7.868337], [4.521166, 4.148061, 0.297634], [0.401186, 0.085236, 2.041493], [2.488814, 2.975236, 2.041493], [1.258834, 1.631939, 4.380619], [4.148834, 1.258061, 3.785352], [1.631166, 4.521939, 4.380619], [4.521166, 4.148061, 3.785352], [5.378814, -0.085236, 6.124478], [3.291186, 2.804764, 6.124478], [0.0, -0.0, 0.0], [2.89, 2.89, 0.0], [0.0, -0.0, 4.082985], [2.89, 2.89, 4.082985], [2.920669, -0.14694, 2.041493], [-0.030669, 2.74306, 2.041493], [2.859331, 0.14694, 6.124478], [0.030669, 3.03694, 6.124478]]}}], "superlattice": {"thicknesses_A": {"BaZr₀.₅Hf₀.₅O₃": 23.4, "SrHfO₃": 26.5}, "atoms_held": [1, 3, 6, 8, 11, 14, 17, 20, 23, 26, 29, 31, 34, 36, 39, 42, 45, 48, 51, 53, 56, 59, 63, 66, 70, 73, 76, 79, 82, 85, 89, 92, 95, 98, 102, 105, 108, 111, 115, 118], "structure_before_relaxing_A": {"symbols": ["O", "O", "O", "O", "O", "O", "O", "O", "O", "O", "O", "O", "O", "O", "O", "O", "O", "O", "O", "O", "O", "O", "O", "O", "O", "O", "O", "O", "O", "O", "O", "O", "O", "Zr", "Zr", "Zr", "Hf", "Hf", "Hf", "Hf", "Hf", "Zr", "Zr", "Zr", "Ba", "Ba", "Ba", "Ba", "Ba", "Ba", "Ba", "Ba", "Ba", "Ba", "Ba", "O", "O", "O", "O", "O", "O", "O", "O", "O", "O", "O", "O", "O", "O", "O", "O", "O", "O", "O", "O", "O", "O", "O", "O", "O", "O", "O", "O", "O", "O", "O", "O", "O", "O", "O", "O", "O", "O", "O", "Hf", "Hf", "Hf", "Hf", "Hf", "Hf", "Hf", "Hf", "Hf", "Hf", "Hf", "Hf", "Hf", "Sr", "Sr", "Sr", "Sr", "Sr", "Sr", "Sr", "Sr", "Sr", "Sr", "Sr", "Sr", "Sr"], "cell": [[5.78, 0.0, 0.0], [0.0, 5.78, 0.0], [9.9e-05, -0.000446, 49.961255]], "positions": [[1.285311, 1.61306, 49.960996], [1.285248, 1.613344, 8.516777], [1.285284, 1.613182, 17.033813], [4.166513, 1.285035, 8.517298], [4.166549, 1.284873, 17.034334], [1.613622, 4.494358, 49.960993], [1.613559, 4.494641, 8.516774], [1.613595, 4.494479, 17.03381], [4.494824, 4.166332, 8.517295], [4.49486, 4.16617, 17.034331], [0.000266, 5.779973, 2.140101], [0.000302, 5.779811, 10.657137], [0.000338, 5.779649, 19.174173], [2.889752, 2.889946, 2.118417], [2.889788, 2.889784, 10.635453], [2.889824, 2.889622, 19.152489], [1.604807, 1.276413, 4.258777], [1.604843, 1.276251, 12.775813], [1.604879, 1.276089, 21.292849], [4.503541, 1.604722, 4.258256], [4.503577, 1.60456, 12.775292], [4.503613, 1.604398, 21.292328], [1.276495, 4.175116, 4.258781], [1.276531, 4.174954, 12.775817], [1.276567, 4.174792, 21.292853], [4.17523, 4.503425, 4.258259], [4.175266, 4.503263, 12.775295], [4.175302, 4.503101, 21.292331], [5.77977, 5.779865, 6.376935], [5.779806, 5.779703, 14.893971], [2.890284, 2.889892, 6.398619], [2.89032, 2.88973, 14.915655], [2.890356, 2.889568, 23.432691], [-0.0, 0.0, -0.0], [3.6e-05, 5.779838, 8.517036], [7.2e-05, 5.779676, 17.034072], [2.890036, 2.889838, 8.517036], [2.890072, 2.889676, 17.034072], [1.8e-05, 5.779919, 4.258518], [5.4e-05, 5.779757, 12.775554], [9e-05, 5.779595, 21.29259], [2.890018, 2.889919, 4.258518], [2.890054, 2.889757, 12.775554], [2.89009, 2.889595, 21.29259], [2.889981, 5.779949, 2.129277], [2.890017, 5.779787, 10.646313], [2.890053, 5.779625, 19.163349], [3.7e-05, 2.88997, 2.129242], [7.3e-05, 2.889808, 10.646278], [0.000109, 2.889646, 19.163314], [2.890055, 5.779889, 6.38776], [2.890091, 5.779727, 14.904796], [5.779999, 2.889868, 6.387795], [3.5e-05, 2.889706, 14.904831], [7.1e-05, 2.889544, 23.421867], [1.258933, 1.631494, 25.165708], [1.258933, 1.631494, 33.331679], [1.258933, 1.631493, 41.49765], [4.148933, 1.257616, 25.760976], [4.148933, 1.257616, 33.926947], [4.148933, 1.257616, 42.092918], [4.148834, 1.258061, 0.297634], [1.631265, 4.521494, 25.165708], [1.631265, 4.521494, 33.331679], [1.631265, 4.521494, 41.49765], [4.521265, 4.147616, 25.760976], [4.521265, 4.147616, 33.926947], [4.521265, 4.147616, 42.092918], [4.521166, 4.148061, 0.297634], [0.401285, 0.084791, 27.504835], [0.401285, 0.084791, 35.670806], [0.401285, 0.084791, 43.836777], [2.488913, 2.97479, 27.504835], [2.488913, 2.97479, 35.670806], [2.488913, 2.97479, 43.836777], [1.258933, 1.631493, 29.843961], [1.258933, 1.631494, 38.009932], [1.258933, 1.631493, 46.175903], [4.148933, 1.257616, 29.248694], [4.148933, 1.257616, 37.414665], [4.148933, 1.257616, 45.580636], [1.631265, 4.521494, 29.843961], [1.631265, 4.521494, 38.009932], [1.631265, 4.521494, 46.175903], [4.521265, 4.147616, 29.248694], [4.521265, 4.147616, 37.414665], [4.521265, 4.147615, 45.580636], [5.378913, 5.694319, 23.421849], [5.378913, 5.694318, 31.58782], [5.378913, 5.694319, 39.753791], [5.378913, 5.694319, 47.919762], [3.291285, 2.804318, 31.58782], [3.291285, 2.804318, 39.753791], [3.291285, 2.804318, 47.919762], [9.9e-05, 5.779555, 25.463342], [9.9e-05, 5.779555, 33.629313], [9.9e-05, 5.779555, 41.795284], [2.890099, 2.889554, 25.463342], [2.890099, 2.889554, 33.629313], [2.890099, 2.889554, 41.795284], [2.89, 2.89, 0.0], [9.9e-05, 5.779555, 29.546327], [9.9e-05, 5.779554, 37.712298], [9.9e-05, 5.779555, 45.878269], [2.890099, 2.889554, 29.546327], [2.890099, 2.889554, 37.712298], [2.890099, 2.889554, 45.878269], [2.920768, 5.632615, 27.504835], [2.920768, 5.632615, 35.670806], [2.920768, 5.632615, 43.836777], [5.74943, 2.742614, 27.504835], [5.74943, 2.742614, 35.670806], [5.74943, 2.742614, 43.836777], [2.85943, 0.146495, 23.421849], [2.85943, 0.146495, 31.58782], [2.85943, 0.146495, 39.753791], [2.85943, 0.146495, 47.919762], [0.030768, 3.036494, 31.58782], [0.030768, 3.036494, 39.753791], [0.030768, 3.036494, 47.919762]]}, "structure_after_relaxing_A": {"symbols": ["O", "O", "O", "O", "O", "O", "O", "O", "O", "O", "O", "O", "O", "O", "O", "O", "O", "O", "O", "O", "O", "O", "O", "O", "O", "O", "O", "O", "O", "O", "O", "O", "O", "Zr", "Zr", "Zr", "Hf", "Hf", "Hf", "Hf", "Hf", "Zr", "Zr", "Zr", "Ba", "Ba", "Ba", "Ba", "Ba", "Ba", "Ba", "Ba", "Ba", "Ba", "Ba", "O", "O", "O", "O", "O", "O", "O", "O", "O", "O", "O", "O", "O", "O", "O", "O", "O", "O", "O", "O", "O", "O", "O", "O", "O", "O", "O", "O", "O", "O", "O", "O", "O", "O", "O", "O", "O", "O", "O", "Hf", "Hf", "Hf", "Hf", "Hf", "Hf", "Hf", "Hf", "Hf", "Hf", "Hf", "Hf", "Hf", "Sr", "Sr", "Sr", "Sr", "Sr", "Sr", "Sr", "Sr", "Sr", "Sr", "Sr", "Sr", "Sr"], "cell": [[5.78, 0.0, 0.0], [0.0, 5.78, 0.0], [9.9e-05, -0.000446, 49.961255]], "positions": [[1.252681, 1.66402, 49.772237], [1.285248, 1.613344, 8.516777], [1.285854, 1.613299, 17.015719], [4.166513, 1.285035, 8.517298], [4.174284, 1.296061, 17.046155], [1.650711, 4.544428, 49.774024], [1.613559, 4.494641, 8.516774], [1.610273, 4.494844, 17.011394], [4.494824, 4.166332, 8.517295], [4.48541, 4.176643, 17.044269], [0.108871, 5.791266, 2.150268], [0.000302, 5.779811, 10.657137], [0.042995, 5.768608, 19.169882], [2.776997, 2.902197, 2.12601], [2.889788, 2.889784, 10.635453], [2.839614, 2.888624, 19.145261], [1.598545, 1.278341, 4.313855], [1.604843, 1.276251, 12.775813], [1.642669, 1.230186, 21.406579], [4.482437, 1.578621, 4.22424], [4.503577, 1.60456, 12.775292], [4.538897, 1.640642, 21.173823], [1.283105, 4.176999, 4.313658], [1.276531, 4.174954, 12.775817], [1.257356, 4.15975, 21.333645], [4.196388, 4.477207, 4.223429], [4.175266, 4.503263, 12.775295], [4.11937, 4.553391, 21.273447], [5.756088, 5.781002, 6.382134], [5.779806, 5.779703, 14.893971], [2.911656, 2.89092, 6.402825], [2.89032, 2.88973, 14.915655], [3.041892, 2.813836, 23.383925], [-0.018257, 0.02607, 0.007439], [3.6e-05, 5.779838, 8.517036], [0.003399, 5.781908, 17.030292], [2.890036, 2.889838, 8.517036], [2.885439, 2.892122, 17.029885], [0.008608, 5.775134, 4.265138], [5.4e-05, 5.779757, 12.775554], [-0.010222, 5.784291, 21.288467], [2.880206, 2.884914, 4.264479], [2.890054, 2.889757, 12.775554], [2.89961, 2.890356, 21.28452], [2.894873, 5.768955, 2.153226], [2.890017, 5.779787, 10.646313], [2.889063, 5.786801, 19.161971], [-0.004763, 2.8799, 2.153881], [7.3e-05, 2.889808, 10.646278], [0.000358, 2.90104, 19.136221], [2.89369, 5.773273, 6.39193], [2.890091, 5.779727, 14.904796], [5.776523, 2.883233, 6.391992], [3.5e-05, 2.889706, 14.904831], [0.009586, 2.895189, 23.372155], [1.253864, 1.634365, 25.347619], [1.258933, 1.631494, 33.331679], [1.259339, 1.633299, 41.49576], [4.149223, 1.230935, 25.662211], [4.148933, 1.257616, 33.926947], [4.148565, 1.259676, 42.091687], [4.112257, 1.245286, 0.149586], [1.702253, 4.564556, 25.21673], [1.631265, 4.521494, 33.331679], [1.630863, 4.523112, 41.496319], [4.552668, 4.115238, 25.686459], [4.521265, 4.147616, 33.926947], [4.521663, 4.149858, 42.09193], [4.550232, 4.12542, 0.150955], [0.357328, 0.027531, 27.510073], [0.401285, 0.084791, 35.670806], [0.397278, 0.090754, 43.831128], [2.537547, 2.993796, 27.51022], [2.488913, 2.97479, 35.670806], [2.493697, 2.979482, 43.832937], [1.253477, 1.633256, 29.816394], [1.258933, 1.631494, 38.009932], [1.237497, 1.660019, 46.154826], [4.141085, 1.240518, 29.248177], [4.148933, 1.257616, 37.414665], [4.135502, 1.251765, 45.602132], [1.641178, 4.521679, 29.846844], [1.631265, 4.521494, 38.009932], [1.653579, 4.550871, 46.153039], [4.541556, 4.123098, 29.281538], [4.521265, 4.147616, 37.414665], [4.535418, 4.140926, 45.600821], [5.566999, 5.787648, 23.377943], [5.380992, 5.698446, 31.591394], [5.378913, 5.694319, 39.753791], [5.439846, 5.713196, 47.911993], [3.290238, 2.791839, 31.591278], [3.291285, 2.804318, 39.753791], [3.226512, 2.827613, 47.918936], [0.034615, 5.751114, 25.464464], [9.9e-05, 5.779555, 33.629313], [-0.000685, 5.782021, 41.79142], [2.886798, 2.871151, 25.470988], [2.890099, 2.889554, 33.629313], [2.890865, 2.89187, 41.792604], [2.908412, 2.915435, 0.004062], [-0.003325, 5.770092, 29.552189], [9.9e-05, 5.779554, 37.712298], [0.010047, 5.784545, 45.868907], [2.9004, 2.888294, 29.552696], [2.890099, 2.889554, 37.712298], [2.880762, 2.894777, 45.873179], [2.912615, 5.640121, 27.477436], [2.920768, 5.632615, 35.670806], [2.920974, 5.635417, 43.838724], [5.77252, 2.737085, 27.510574], [5.74943, 2.742614, 35.670806], [5.749639, 2.74563, 43.838317], [2.928054, 0.039176, 23.358664], [2.860953, 0.145296, 31.587772], [2.85943, 0.146495, 39.753791], [2.883069, 0.142958, 47.932887], [0.032715, 3.032432, 31.584309], [0.030768, 3.036494, 39.753791], [0.00734, 3.034063, 47.932992]]}}, "run_times": ["r²SCAN relaxation of a strained layer in the DFT code, 4 runs (20 atoms): 47 to 96 s each on 16 vCPUs (Intel Xeon).", "r²SCAN bands and permittivity of a strained layer in the DFT code, 2 runs (20 atoms): 124 to 181 s each on 16 vCPUs (Intel Xeon).", "r²SCAN, HSE06, dielectric-dependent hybrid and spin–orbit levels of a strained layer in the DFT code, 2 runs (20 atoms): 177 to 377 s each on 16 vCPUs (AMD EPYC, Intel Xeon).", "r²SCAN relaxation of the superlattice (120 atoms): 249 s on 16 vCPUs (Intel Xeon)."]}